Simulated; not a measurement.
{"formula": "K2PbCr2O8", "space_group": "R-3m", "property": "surface energy and band edges", "of": {"face": "(0 1 -1 2)", "termination": "O, with K at 0.30 Å beneath it as cut"}, "method": {"name": "r²SCAN on a slab, with HSE06 for the band edges that are marked so", "program": "dft", "known_error": "In our tests on ten faces, ionisation energies were on average 0.4 eV off in HSE06 and 0.8 in r²SCAN, and up to 1.1 and 1.7 too low (MgO), and seven faces' affinities 0.3 and 0.4 eV off on average, and up to 0.9 and 1.2; the surface energy is untested."}, "notes": ["The band edges are the crystal's own, and leave out the face's states in the gap.", "The cut breaks 18.3 K–O (2.61 to 2.98 Å) and 4.6 Pb–O (2.59 Å) bonds per nm², for the two new faces together.", "The slab is bare and stoichiometric. A learned potential (PET-OMat) chose its cut and starting positions, from which r²SCAN relaxed it, with its middle held. A reconstruction may have been missed.", "The remaining notes are on the crystal's structure and ground state.", "In a chromate or an alkali metal's vanadate, the gap in r²SCAN can be too wide, as four were by 15 to 23% in our tests.", "With spin–orbit coupling a gap in r²SCAN is usually too narrow, so it needn't be nearer the real one than the gap without."], "structure": {"cell": {"a": 5.693, "c": 20.885}, "sites": [["K", "6c", 0, 0, 0.1983], ["Pb", "3a", 0, 0, 0], ["Cr", "6c", 0, 0, 0.4006], ["O", "6c", 0, 0, 0.3231], ["O", "18h", 0.1584, 0.8416, 0.5739]], "relaxed_in": "r²SCAN", "starting_structure": "a calculated one from the Materials Cloud three-dimensional crystals database, as copied in the data set Massive Atomic Diversity", "slab": {"atoms": 65, "thickness_A": 22.3, "surface_cell": {"a": 5.69, "b": 7.7, "gamma": 90.0}}}, "values": {"surface_energy_J_per_m2": 0.32, "ionisation_energy_eV": 6.53, "electron_affinity_eV": 3.87, "ionisation_energy_hse06_eV": 7.12, "electron_affinity_hse06_eV": 3.49, "gap_at_face_eV": 2.55, "empty_surface_states_below_conduction_bottom_eV": 0.1, "tensile_surface_stress_averaged_over_directions_N_per_m": 0.6, "outer_atoms_move_out_from_slab_middle_A": {"O": 0.08}}, "ground_state": {"method": "r²SCAN", "program": "dft", "energy_above_hull_meV_per_atom": 0, "magnetic_order": "none"}, "notes_on_the_results": {"notes": ["The values leave out spin–orbit coupling, which takes the crystal's gap from 2.65 to 2.48 eV, and can move both band edges."]}, "run_times": {"this_property": ["The learned potential PET-OMat, first guess at the structure, which DFT may not use (13 atoms): 8 s on 4 vCPUs (Intel Xeon).", "The learned potential PET-OMat, screening and relaxations of candidate slabs, 3 runs (at most 128 atoms): from 1.8 min (1 face) to 9.0 min (14 faces) on 16 vCPUs (AMD EPYC), summing to 14 min.", "r²SCAN relaxation in a fixed cell (26 atoms, 9 k-points, cell with vacuum, 4 steps): 22 s on 4 vCPUs (Intel Xeon).", "r²SCAN relaxation in a fixed cell, 4 runs (cell with vacuum): from 11 s (39 atoms, 9 k-points, 2 steps) to 34 s (78 atoms, 6 k-points, 8 steps) on 16 vCPUs, summing to 91 s.", "r²SCAN single point, 7 runs: from 7 s (13 atoms, 4×4×4 k-mesh) to 37 s (39 atoms, 16 k-points, cell with vacuum) on 4 vCPUs (Intel Xeon), summing to 2.5 min.", "r²SCAN single point, 3 runs (cell with vacuum): from 18 s (78 atoms, 6 k-points) to 29 s (65 atoms, 12 k-points) on 16 vCPUs, summing to 67 s.", "r²SCAN single point with band energies, 2 runs (cell with vacuum): 9 s (39 atoms, 16 k-points, bands at 12 k-points) and 80 s (65 atoms, 12 k-points, bands at 22 k-points) on 16 vCPUs.", "r²SCAN single point with band energies, 2 runs (13 atoms, bands at 1 k-point): 7 s (4×4×4 k-mesh) and 7 s (49 k-points) on 4 vCPUs (Intel Xeon).", "HSE06 single point with band energies (13 atoms, 4×4×4 k-mesh, bands at 1 k-point): 20 s on 16 vCPUs (AMD EPYC).", "HSE06 single point, 2 runs (cell with vacuum): 14 s (26 atoms, 9 k-points) and 47 s (39 atoms, 6 k-points) on 16 vCPUs.", "Together these used 5.4 vCPU-hours.", "These runs were for 3 cuts of its faces together."]}}